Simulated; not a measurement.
{"formula": "In2S3", "space_group": "Imm2", "property": "Seebeck coefficient against doping and temperature", "of": {"carriers": "holes"}, "method": {"name": "Boltzmann equation at a constant relaxation time, on r²SCAN's bands with spin–orbit coupling and without rVV10", "program": "The DFT code and BoltzTraP2 26.3.1", "known_error": "In our only tests with gaps over 1 eV in r²SCAN, on three oxides and TiCoSb, whose gaps reach 2.2 eV, it fell short of all 14 measured coefficients, typically by a third."}, "notes": ["BoltzTraP2 interpolated the bands from 163 k-points that symmetry leaves distinct, and misses further points near the edges by about 1 meV.", "Each mass is that of one parabolic band with as many holes and the same conductivity or Seebeck coefficient.", "While one sign of carrier conducts, the coefficient depends on how the relaxation time changes with energy, and not on its length. The second set of values has scattering in proportion to the density of states, which in doped crystals missed measurements by more, nearly always falling short, and sometimes had the wrong sign.", "The highest power factor is sought among the dopings of 10¹⁷ to 10²¹ per cm³ that give the coefficient the carriers' own sign, and leave the Fermi level within 0.5 eV of the gap.", "Doping only moves the Fermi level in the static crystal's bands, which is crude at 10²¹ per cm³. Phonon drag and polarons are left out, and whether the crystal can be so doped or so heated isn't calculated.", "The remaining notes are on the crystal's structure and ground state.", "The gap in r²SCAN+rVV10 is typically 20 to 30% too narrow, by our tests."], "caution": "Some of these results are doubtful; see the notes after them.", "structure": {"cell": {"a": 3.944, "b": 11.964, "c": 5.482}, "sites": [["In", "4d", 0, 0.1565, 0], ["S", "2a", 0, 0, 0.2718], ["S", "4d", 0, 0.3409, 0.2165]], "relaxed_in": "r²SCAN+rVV10", "starting_structure": "a calculated one from the Alexandria database"}, "values": {"net_doping_per_cm3": [1e+18, 1e+19, 1e+20, 1e+21], "seebeck_coefficient_microvolt_per_K": {"300 K": [601, 403, 212, 53], "600 K": [677, 478, 282, 99], "900 K": [708, 518, 321, 130]}, "seebeck_coefficient_with_scattering_by_density_of_states_microvolt_per_K": {"300 K": [548, 352, 170, 28], "600 K": [635, 437, 242, 68], "900 K": [471, 481, 287, 106]}, "seebeck_coefficient_by_axis_microvolt_per_K": {"a": {"300 K": [604, 406, 215, 57], "600 K": [682, 483, 286, 104], "900 K": [718, 524, 326, 136]}, "b": {"300 K": [566, 368, 176, 25], "600 K": [634, 435, 239, 54], "900 K": [584, 475, 278, 92]}, "c": {"300 K": [596, 398, 206, 36], "600 K": [658, 460, 262, 63], "900 K": [664, 488, 290, 89]}}, "conductivity_over_relaxation_time_1e18_per_ohm_m_s": {"300 K": [0.023, 0.23, 2.3, 20], "600 K": [0.021, 0.21, 2.1, 18], "900 K": [0.019, 0.19, 1.8, 16]}, "conductivity_over_relaxation_time_by_axis_1e18_per_ohm_m_s": {"a": {"300 K": [0.055, 0.55, 5.5, 50], "600 K": [0.052, 0.52, 5.2, 46], "900 K": [0.048, 0.48, 4.7, 42]}, "b": {"300 K": [0.003, 0.03, 0.27, 1.3], "600 K": [0.002, 0.02, 0.19, 1.1], "900 K": [0.0015, 0.014, 0.14, 0.93]}, "c": {"300 K": [0.01, 0.1, 1.0, 7.6], "600 K": [0.0086, 0.086, 0.84, 6.1], "900 K": [0.0069, 0.068, 0.66, 4.9]}}, "undoped_seebeck_coefficient_microvolt_per_K": {"900 K": -487}, "undoped_seebeck_coefficient_with_scattering_by_density_of_states_microvolt_per_K": {"900 K": -679}, "undoped_seebeck_coefficient_by_axis_microvolt_per_K": {"a": {"900 K": -246}, "b": {"900 K": -722}, "c": {"900 K": -645}}, "undoped_conductivity_over_relaxation_time_1e18_per_ohm_m_s": {"900 K": 0.0037}, "undoped_conductivity_over_relaxation_time_by_axis_1e18_per_ohm_m_s": {"a": {"900 K": 0.0049}, "b": {"900 K": 0.0028}, "c": {"900 K": 0.0034}}, "undoped_carriers_of_each_sign_per_cm3": {"900 K": 2.9e+16}, "fermi_level_below_the_valence_band_top_eV": {"300 K": [-0.11, -0.05, 0.01, 0.15], "600 K": [-0.29, -0.17, -0.04, 0.14], "900 K": [-0.48, -0.3, -0.11, 0.11]}, "conductivity_mass_in_electron_masses": {"300 K": [1.2, 1.2, 1.2, 1.4], "600 K": [1.3, 1.3, 1.4, 1.6], "900 K": [1.5, 1.5, 1.5, 1.8]}, "seebeck_mass_in_electron_masses": {"300 K": [2.3, 2.3, 2.3, 1.8], "600 K": [2.1, 2.1, 2.0, 1.8], "900 K": [1.9, 1.9, 1.9, 1.7]}, "highest_power_factor_over_relaxation_time_1e10_W_per_m_K2_s": {"300 K": 11, "600 K": 22, "900 K": 30}, "doping_at_that_power_factor_per_cm3": {"300 K": 2e+20, "600 K": 4e+20, "900 K": 5e+20}, "seebeck_coefficient_at_that_power_factor_microvolt_per_K": {"300 K": 153, "600 K": 171, "900 K": 179}, "gap_of_these_bands_eV": 1.23}, "ground_state": {"method": "r²SCAN+rVV10", "program": "dft", "energy_above_hull_meV_per_atom": 69, "magnetic_order": "none"}, "notes_on_the_results": {"notes": ["The bands have a gap of 1.23 eV, against a gap of 1.23 eV without spin–orbit coupling.", "Within 0.3 eV of their top, the valence bands have maxima at the zone-boundary point k = (0, 1, 0) (one valley). Here k is in the reciprocal axes of the conventional cell. Valleys with a barrier of under 15 meV between them count as one.", "At 900 K and light doping, the undoped crystal's own electrons and holes shrink the second set's values, which then hang on the gap.", "The undoped values hang on the gap, and the coefficient above all on the assumption that electrons and holes have the same relaxation time. At 900 K they hold only for a perfect crystal, since a real one's defects can outnumber so few carriers. At 300 and 600 K the gap is too wide for the sums to give them.", "The values without an axis are for grains of all orientations side by side. It can conduct under 5% as well along b as it does at best, so the coefficient there is of little use, and a few carriers of the other sign can set it.", "The remaining notes are on the crystal's structure and ground state.", "The crystal lies 69 meV per atom above another structure of this formula, a measured one (COD 4000813) in space group I4_1/amd."]}, "run_times": {"this_property": ["r²SCAN single point, 2 runs (5 atoms): 6 s (72 k-points) and 9 s (320 k-points) on 4 vCPUs (AMD EPYC).", "r²SCAN single point with band energies, 2 runs (5 atoms, 72 k-points): 5 s (bands at 8 k-points) and 10 s (bands at 96 k-points) on 4 vCPUs (AMD EPYC).", "r²SCAN+SOC single point with band energies, 2 runs (5 atoms, 72 k-points): 12 s (bands at 65 k-points) and 17 s (bands at 95 k-points) on 16 vCPUs (Intel Xeon).", "r²SCAN+SOC single point with band energies (5 atoms, 72 k-points, bands at 31 k-points): 30 s on 4 vCPUs (Intel Xeon).", "BoltzTraP2, band interpolation and Boltzmann transport (5 atoms, 8 bands, 163 irreducible k-points): 6 s on 4 vCPUs (AMD EPYC).", "BoltzTraP2, band interpolation and search for valleys (5 atoms, 8 bands, 163 irreducible k-points): 3 s on 4 vCPUs (AMD EPYC).", "Together these used 12 vCPU-minutes."]}}